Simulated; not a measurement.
{"formula": "Pb2ZrTiO6", "space_group": "P4mm", "property": "point defect", "of": {"defect": "N on O's site", "site": ["O", "4d", 0.2584, 0.2584, 0.3537]}, "method": {"name": "HSE06 supercell at one k-point, with the atoms held where r²SCAN left them after a search in PBEsol, and corrected for its size", "program": "VASP 6.6.1, with our DFT code for the band gap and the permittivities, and pydefect 0.10.1 for the correction", "known_error": "Only two deep acceptors' levels were checked, which were 0.06 and 0.13 eV deeper than measured."}, "notes": ["Only the nearest neighbours are listed, so longer bonds may be left out.", "In such a compound of Pb and Ti, HSE06's gap may be too wide as well as too narrow, and the levels' depths err with it.", "The remaining notes are on the crystal's structure and ground state.", "The gap in r²SCAN is typically 20 to 30% too narrow, by our tests.", "With spin–orbit coupling a gap in r²SCAN is usually too narrow, so it needn't be nearer the real one than the gap without."], "caution": "Some of these results are doubtful; see the notes after them.", "values": {"host_band_gap_eV": 3.47, "stable_charges": null, "transition_levels": [{"charges": "+3/+2", "above_valence_band_eV": 0.46, "below_conduction_band_eV": 3.01}, {"charges": "+2/-1", "above_valence_band_eV": null, "below_conduction_band_eV": null}]}, "structure": {"cell": {"a": 5.646, "c": 4.324}, "sites": [["Pb", "2c", 0.5, 0, 0], ["Zr", "1a", 0, 0, 0.4384], ["Ti", "1b", 0.5, 0.5, 0.4486], ["O", "1a", 0, 0, 0.8948], ["O", "1b", 0.5, 0.5, 0.8516], ["O", "4d", 0.2584, 0.2584, 0.3537]], "relaxed_in": "r²SCAN", "starting_structure": "a calculated one from the Materials Project"}, "ground_state": {"method": "r²SCAN", "program": "our DFT code", "energy_above_hull_meV_per_atom": 21, "magnetic_order": "none"}, "notes_on_the_results": {"notes": ["Charges from +3 to −1 were calculated, in a supercell of 80 atoms whose images lie 11.3 Å apart. There, at one mean-value k-point, away from Γ, VASP relaxed 17 defect structures with PBEsol, and then, with r²SCAN, the best at each charge that the defect held. A relaxation stops, often at its first step in the second functional, once it is predicted to gain under 4 meV more in the first or 8 meV in the second, and that gain is counted. One that runs out of steps may have up to 50 meV left. The size correction (after Kumagai and Oba) uses a static permittivity of 20 to 161 by axis. Of three sites it is on the one that is lowest at a charge of −1, by 0.12 and 0.27 eV in PBEsol. Its other charges were started only there, and on another site its levels may differ.", "VASP then ran HSE06 on five of the defect's structures and on the perfect cell, with the atoms held. Those are the states that were stable in r²SCAN or might become so, and the hybrid hasn't tested any other charge. The valence-band top is the perfect cell's highest level, moved by r²SCAN's step from its k-point to the true top, and the gap of 3.5 eV is HSE06's by our DFT code. These values leave out spin–orbit coupling, which narrows the ground state's gap by 0.18 eV.", "The study in r²SCAN has these doubts. The closed shell at a charge of +1 came out unstable beside a stable open one, from whose structure it wasn't started. So a lower form or spin of it may have been missed, and its energy and levels aren't settled. The hybrid ran only on its structures, so a level beside a charge of +1 isn't settled here either.", "As the Fermi level rises through the gap, the defect's charge seems to go from +3 to +2, then −1. (+3/+2) lies 0.46 eV above the valence-band top and 3.01 eV below the conduction-band bottom. (+2/−1) isn't settled, and came out 1.03 eV above the valence-band top and 2.45 eV below the conduction-band bottom. It takes more than one electron at once (negative U), and there the charge +1 lies 0.51 eV higher and 0 lies 0.23 eV higher.", "Counting from the valence-band top, the study from r²SCAN's energies, in the same gap, has (+3/+2) at 0.51 eV; (+2/−1) at 0.95 eV. Not all of that study's levels are settled.", "At a charge of −1, it has 1 Ti at 1.93 Å and 1 Zr at 2.09 Å, where O had 1 Ti at 1.97 Å and 1 Zr at 2.10 Å. At a charge of +2, with one unpaired electron and 85% of the atoms' spin on one N and one O, it has 1 O at 1.36 Å and 1 Ti at 2.03 Å, where O had 1 Ti at 1.97 Å and 1 Zr at 2.10 Å (of which 1 Zr is now 2.36 Å away), and lies 0.7 Å off the site, and one O atom has moved 0.9 Å towards the defect's site. At a charge of +3, it has 1 O at 1.28 Å and 1 Ti at 2.05 Å, where O had 1 Ti at 1.97 Å and 1 Zr at 2.10 Å (of which 1 Zr is now 3.21 Å away), and lies 1.4 Å off the site.", "At a charge of +3, HSE06 leaves a force of 1.2 eV/Å, net of any in the perfect cell, on an atom, so that state might gain up to some tenths of an eV by relaxing."]}, "run_times": {"this_property": ["Our DFT code, r²SCAN single point (10 atoms, 72 k-points): 4 s on 4 vCPUs (AMD EPYC 9R45).", "Our DFT code, HSE06 single point with band energies (10 atoms, 64 k-points, bands at 2 k-points): 24 s on 16 vCPUs (Intel Xeon 6975P-C).", "Our DFT code, r²SCAN single point with band energies (10 atoms, 175 k-points, bands at 4 k-points): 6 s on 4 vCPUs (AMD EPYC).", "Our DFT code, r²SCAN DFPT Γ-point phonons, permittivity and Born charges with their ground state (10 atoms, 72 k-points, further k-points of its own for the field's response): 61 s on 4 vCPUs (Intel Xeon 6975P-C).", "Our DFT code, r²SCAN DFPT Γ-point phonons with their ground state (10 atoms, 250 k-points): 62 s on 4 vCPUs (Intel Xeon 6975P-C).", "pydefect, finite-size charge corrections, 22 runs: 2 to 4 s each on 4 vCPUs, summing to 56 s.", "Its runs, timed or not, include those on the perfect crystal, and the semilocal search for the defect's structures."]}}